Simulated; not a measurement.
{"formula": "CaMg(CO3)2", "space_group": "R-3", "property": "the cohesive energy, and the share of it that comes from correlation", "method": {"name": "AFQMC on cohesion, starting from the crystal as relaxed in r²SCAN", "program": "Our DFT code; VASP 6.6.1", "as_run": ["Our DFT code calculated the energy by auxiliary-field quantum Monte Carlo (AFQMC) for the structure that r²SCAN relaxed, in a supercell of 10 atoms at one k-point, with a basis made from PBEsol's orbitals. VASP carried it to the infinite crystal by the random-phase approximation (RPA) on Hartree–Fock orbitals."], "by_quantity": ["cohesive energy: AFQMC"], "in_general": "Auxiliary-field quantum Monte Carlo (AFQMC), without a constraint, in a supercell of up to 168 electrons, carried to the infinite crystal by Hartree–Fock and the random-phase approximation (RPA). It leaves out vibrations and spin–orbit coupling. Our DFT code does the random walk, with harder atomic datasets than a ground state's, at their own cutoff. VASP gives Hartree–Fock and the RPA. Our own scripts choose the supercells, extrapolate in the basis and the k-mesh, and add the parts.", "caveats": ["The error is judged from tests against measurements, the walk's noise and the supercell's shape."]}, "notes": ["Our DFT code calculated the energy by auxiliary-field quantum Monte Carlo (AFQMC) for the structure that r²SCAN relaxed, in a supercell of 10 atoms at one k-point, with a basis made from PBEsol's orbitals. VASP carried it to the infinite crystal by the random-phase approximation (RPA) on Hartree–Fock orbitals.", "The error is judged from tests against measurements, the walk's noise and the supercell's shape. Much of it cancels between two forms of one formula, whose corrections have differed by about 0.02 eV per atom in our runs. The walk had 176 orbitals, and was carried to a complete basis by walking with more for each electron in the same cell. The last part of that way is by a rule that we fitted on smaller crystals and free atoms. It adds 0.41 eV per atom to the crystal's energy, which the free atoms' calculated part largely cancels."], "caution": "Some of these results are doubtful; see the notes after them.", "structure": {"cell": {"a": 4.81, "c": 15.938}, "sites": [["Ca", "3a", 0, 0, 0], ["Mg", "3b", 0, 0, 0.5], ["C", "6c", 0, 0, 0.2427], ["O", "18f", 0.0344, 0.2827, 0.2437]], "relaxed_in": "r²SCAN", "starting_structure": "a measured one from the Crystallography Open Database"}, "values": {"cohesive_energy_by_AFQMC_in_eV_per_atom": 5.84, "correction_by_AFQMC_to_the_cohesive_energy_in_eV_per_atom": -0.09, "share_of_the_cohesive_energy_that_comes_from_correlation_in_%": 33}, "notes_on_the_results": {"notes": ["Cohesive energy by AFQMC: 5.84 ± 0.08 eV per atom, from free atoms that are calculated in the same way, without zero-point motion.", "r²SCAN itself gives 5.93 eV per atom, so the correction by AFQMC is −0.09 ± 0.08.", "That correction is under twice its error, so it doesn't quite settle whether the two methods disagree.", "On the same structure, Hartree–Fock gives 3.93 eV per atom, and with the RPA's correlation on its orbitals it gives 5.46. The walk adds 0.38 to that, since the RPA overstates the free atoms' correlation more than the crystal's. So correlation gives 33 ± 1% of the cohesive energy."], "on_the_method": {"uncertainty_of_the_calculation": {"cohesive energy": "0.08 eV per atom"}}}, "run_times": {"this_calculation": ["Our DFT code, PBEsol ground state (10 atoms, 3×3×3 k-mesh): 2 s on 4 vCPUs (Intel Xeon).", "Our DFT code, free-projection AFQMC energy with its PBEsol orbitals, 2 runs (10 atoms, 1 k-point, 54 correlated electrons): 3.6 min (176 orbitals, statistical error of 0.7 meV per atom) and 16 min (324 orbitals, statistical error of 1.0 meV per atom) on 32 vCPUs (Intel Xeon)."]}}